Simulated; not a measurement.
{"formula": "ZrNb2Co9", "space_group": "R-3m", "property": "relaxed structure and formation energy", "method": {"name": "r²SCAN", "program": "dft", "known_error": "On magnetic metals in our tests, it missed measured formation enthalpies by 0.08 eV per atom and volumes by 2% on average. Its competing phases and elements may have used any of our builds. Put on one zero, their energies agreed within 0.13 meV per atom in nine of ten, but about one magnetic run in fifty ended in another state."}, "notes": ["A learned potential took the relaxation's first steps, and DFT finished it. No distortion of lower symmetry was looked for, except any that an order of spins or orbitals brings, so the crystal may be unstable against one.", "The hull is built from a list of measured and predicted phases of these elements, in the same method. Most of those were relaxed by a learned potential and then loosely by DFT, which in a few left the potential's cell as it was.", "In our tests the cohesive energies of 22 transition metals missed by 0.4 eV per atom on average, and a compound carries its elements' errors in proportion.", "The states at the Fermi level are averaged over about 0.1 eV.", "A label such as Co1 counts that element's sites, in the structure's order.", "The formation energy is relative to ω-Zr (lower in r²SCAN than its usual form), bcc Nb and ferromagnetic fcc Co (lower in r²SCAN than its usual form).", "Our list of phases has no other structure of this formula, so none was compared.", "r²SCAN puts the magnetic metals Cr, Fe and Co too low in energy beside many of their compounds, so one that has been made can seem unstable, most of all where that element is among its competing phases. In our tests, the formation energies of CoSb, Co₂P, Zr₂Co, HfCo₂, FeGe, FeSi and Cr₃Si lay about 0.1 to 0.2 eV per atom above measured ones, but those of Pt's alloys with Cr or Fe (CrPt₃, FePt, FePt₃ and Fe₃Pt) lay about as far below.", "r²SCAN can give a metal moments that are too large, or that the real one lacks, and can choose the wrong order."], "structure": {"cell": {"a": 4.771, "c": 23.472}, "sites": [["Zr", "3a", 0, 0, 0], ["Nb", "6c", 0, 0, 0.1437], ["Co", "3b", 0, 0, 0.5], ["Co", "6c", 0, 0, 0.3338], ["Co", "18h", 0.1655, 0.8345, 0.2491]], "relaxed_in": "r²SCAN", "before_relaxation": {"source": "a calculated one from the Alexandria database", "space_group": "R-3m", "cell": {"a": 4.753, "c": 23.365}, "sites": [["Zr", "3a", 0, 0, 0], ["Nb", "6c", 0, 0, 0.1389], ["Co", "3b", 0, 0, 0.5], ["Co", "6c", 0, 0, 0.3347], ["Co", "18h", 0.1644, 0.8356, 0.2484]]}}, "values": {"formation_energy_eV_per_atom": -0.074, "energy_above_hull_meV_per_atom": 47, "cohesive_energy_eV_per_atom": 5.17, "band_gap_eV": 0.0, "states_at_fermi_level_per_eV_per_atom": 1.13, "unenhanced_sommerfeld_coefficient_mJ_per_K2_per_mol_of_atoms": 2.66, "density_g_per_cm3": 8.69, "volume_Å3_per_atom": 12.85, "magnetic_order": "ferromagnetic", "kind_of_order_is_decided_in_this_method": true, "net_moment_μB_per_formula_unit": 13.65, "dimensions_of_bonding": 3, "is_polar": false, "nearest_neighbours_Å": {"Co–Co": 2.37, "Zr–Co": 2.75, "Nb–Co": 2.76}, "neighbours": {"Zr": "18 Co (6 at 2.75 and 12 at 3.10 Å) and 2 Nb at 3.37 Å", "Nb": "12 Co (6 at 2.76, 3 at 2.81 and 3 at 2.83 Å), 3 Nb at 2.96 Å and 1 Zr at 3.37 Å", "Co1": "6 Co at 2.38 Å and 6 Nb at 2.81 Å [icosahedron]", "Co2": "9 Co (6 at 2.41 and 3 at 2.75 Å) and 3 Zr at 2.75 Å", "Co3": "7 Co at 2.37 to 2.41 Å, 3 Nb (2 at 2.76 and 1 at 2.83 Å) and 2 Zr at 3.10 Å [icosahedron]"}, "lowest_mixture_of_other_formulas": [{"formula": "Zr6Co23", "space_group": "Fm-3m", "share_of_atoms": 0.403, "formation_energy_eV_per_atom": -0.195, "structure_is_from": "the Materials Project"}, {"formula": "NbCo", "space_group": "Pm-3m", "share_of_atoms": 0.333, "formation_energy_eV_per_atom": -0.127, "structure_is_from": "the Materials Project"}, {"formula": "Co", "share_of_atoms": 0.264}], "energy_above_that_mixture_meV_per_atom": 47}, "run_times": {"relaxation_and_ground_state": ["The learned potential PET-OMat, first guess at the structure, which DFT may not use (12 atoms): 7 s on 4 vCPUs (Intel Xeon).", "r²SCAN single point, 2 runs (12 atoms, spin-polarised): 32 s (64 k-points) and 80 s (242 k-points, light settings) on 4 vCPUs (Intel Xeon).", "r²SCAN relaxation, 4 runs (12 atoms, 256 k-points, spin-polarised): from 22 s (7 steps) to 39 s (9 steps) on 16 vCPUs (Intel Xeon), summing to 2.0 min.", "r²SCAN single point, 9 runs (12 atoms): from 6 s (64 k-points, spin-polarised) to 38 s (242 k-points, spin-polarised, light settings) on 4 vCPUs, summing to 3.9 min.", "r²SCAN single point, 9 runs (spin-polarised): from 10 s (12 atoms, 578 k-points) to 2.9 min (12 atoms, 242 k-points, light settings) on 16 vCPUs, summing to 7.0 min.", "r²SCAN single point with band energies (12 atoms, 784 k-points, bands at 154 k-points, spin-polarised): 23 s on 16 vCPUs (AMD EPYC).", "Together these used 2.9 vCPU-hours."]}}